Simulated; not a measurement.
{"formula": "YVO2(SeO3)2", "space_group": "Aem2", "property": "second-order optical susceptibility", "method": {"name": "r²SCAN perturbation theory to third order, for the electrons at low frequency with the ions held", "program": "The DFT code, with our own scripts for the figures over directions", "known_error": "In our tests on CdTe, ZnGeP₂, GaAs and ZnO, whose gaps in r²SCAN are under 1.5 eV, the largest entries were 1.2, 1.2, 1.35 and 3.2 times those measured with infrared light (ZnO's by Zu et al., arXiv:2304.14532), and a smaller entry was far rougher."}, "notes": ["The response has local fields but no excitons, and keeps r²SCAN's own gap, which is about 1.5 eV on its k-mesh, though a mesh can miss the band edges.", "d is half of χ⁽²⁾, in Voigt's notation with x, y and z along a, b and c. Symmetry, and Kleinman's at low frequency, gives the entries that aren't listed, and all change sign in the inverted crystal.", "A powder's d is Kurtz and Perry's root mean square over orientations, which ignores phase matching. The largest d is a size, without its sign.", "Miller's ratio is the powder's d over the cube of the mean linear susceptibility.", "The remaining notes are on the crystal's structure and ground state.", "The gap in r²SCAN is typically 20 to 30% too narrow, by our tests."], "caution": "Some of these results are doubtful; see the notes after them.", "values": {"powder_d_pm_per_V": 13.4, "largest_d_with_pump_and_harmonic_polarised_alike_pm_per_V": 21.8, "light_polarised_for_that_d": "at θ = 55° from z and φ = 90° from x", "d_pm_per_V": {"d32": -18.9, "d31": -6.25, "d33": 0.42}, "refractive_indices_for_light_polarised": {"along a": 2.028, "along b": 2.478, "along c": 1.926}, "miller_ratio_pm_per_V": 0.275}, "structure": {"cell": {"a": 10.58, "b": 7.255, "c": 8.055}, "sites": [["Y", "4a", 0, 0, 0], ["V", "4b", 0.5, 0, 0.0095], ["Se", "4c", 0.2021, 0.25, 0.311], ["Se", "4c", 0.2738, 0.25, 0.8523], ["O", "4b", 0.5, 0, 0.2079], ["O", "4c", 0.1229, 0.25, 0.9269], ["O", "4c", 0.1375, 0.25, 0.5093], ["O", "4c", 0.4664, 0.25, 0.4711], ["O", "8d", 0.1122, 0.0697, 0.2433], ["O", "8d", 0.3242, 0.0626, 0.9665]], "relaxed_in": "r²SCAN", "starting_structure": "a measured one from the Crystallography Open Database"}, "ground_state": {"method": "r²SCAN", "program": "dft", "energy_above_hull_meV_per_atom": 14, "magnetic_order": "none"}, "notes_on_the_results": {"notes": ["A vibration at Γ is imaginary, at 415i cm⁻¹, so in r²SCAN the crystal would distort, unless zero-point motion or heat holds it. The values are for the structure as it stands."]}, "run_times": {"this_property": ["r²SCAN DFPT Raman tensors and χ⁽²⁾ with their ground state (24 atoms, 75 k-points, further k-points of its own for the field's response): 5.2 min on 16 vCPUs (AMD EPYC)."]}}